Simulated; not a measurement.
{"formula": "Sc2CoZn", "space_group": "Fm-3m", "property": "plasma frequency and Fermi velocity", "method": {"name": "r²SCAN", "program": "The DFT code and BoltzTraP2 26.3.1", "known_error": "In our tests on 28 metals, its plasma frequencies missed the measured ones by 13% in the median and were mostly too high, most of all in the magnets Fe and FeSn, at 1.7 and 2.6 times the measured."}, "notes": ["BoltzTraP2 interpolated the bands from 104 irreducible k-points. The sums over the Fermi surface are at 300 K, without spin–orbit coupling. The plasma frequency is Drude's, unscreened. All electrons are taken to have one mean free path λ, which isn't calculated. Correlations that make electrons heavier are left out.", "These are the figures of the magnetic order that is given, and can change much with that order.", "The remaining notes are on the crystal's structure and ground state.", "r²SCAN puts the magnetic metals Cr, Fe and Co too low in energy beside many of their compounds, so one that has been made can seem unstable, most of all where that element is among its competing phases.", "r²SCAN can give a metal moments that are too large, or that the real one lacks, and can choose the wrong order."], "structure": {"cell": {"a": 6.495}, "sites": [["Sc", "8c", 0.25, 0.25, 0.25], ["Co", "4a", 0, 0, 0], ["Zn", "4b", 0.5, 0.5, 0.5]], "relaxed_in": "r²SCAN", "starting_structure": "a calculated one from the Alexandria database"}, "values": {"plasma_frequency_eV": 4.56, "rms_fermi_velocity_1e5_m_per_s": 5.13, "resistivity_times_mean_free_path_1e-16_ohm_m2": 12.9, "spin_polarisation_of_current_percent": 57}, "ground_state": {"method": "r²SCAN", "program": "dft", "energy_above_hull_meV_per_atom": 48, "magnetic_order": "ferromagnetic"}, "notes_on_the_results": {"notes": ["The mean plasma frequency is 4.04 eV for the majority spin and 2.12 eV for the minority spin, which add in squares. In these sums the two spins have 0.31 and 0.21 states per eV and atom, with root-mean-square velocities of 5.87 and 3.77 × 10⁵ m/s. With one relaxation time, the current's spin polarisation is 57%, in favour of the majority spin.", "The remaining notes are on the crystal's structure and ground state.", "The crystal lies 48 meV per atom above another structure of this formula, one from Alexandria in space group P4/mmm."]}, "run_times": {"this_property": ["r²SCAN single point with band energies, 2 runs (4 atoms, 3,456 k-points, spin-polarised): 17 s (bands at 47 k-points) and 30 s (bands at 104 k-points) on 4 vCPUs (Intel Xeon).", "r²SCAN single point with band energies (4 atoms, 3,456 k-points, bands at 320 k-points, spin-polarised): 11 s on 16 vCPUs (Intel Xeon).", "BoltzTraP2, band interpolation and Boltzmann transport, 2 runs (4 atoms, 6 bands): 10 s (104 irreducible k-points) and 11 s (47 irreducible k-points) on 4 vCPUs (Intel Xeon).", "Together these used 7.5 vCPU-minutes."]}}